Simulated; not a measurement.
{"formula": "CaPt4Tl", "space_group": "F-43m", "property": "orbital make-up of the electronic states", "method": {"name": "r²SCAN, with Löwdin's projections of the states", "program": "our DFT code", "known_error": "In our tests on 61 crystals, our DFT code and VASP agreed within 0.05 eV on a centre and 1 point on a share nine times in ten, but another choice of orbitals often changes a share by 10 to 60% of itself, and typically moves a centre by 0.1 eV, or by 0.3 for an early metal's d and 0.7 for a metal's p."}, "notes": ["Our DFT code projects the states on free atoms' orbitals, made orthogonal by Löwdin's method, and our own script averages over energy, so counts and shares are approximate.", "A shell's centre is the mean energy of the middle 80% of its filled states, over all its element's atoms, and its marks are the means around their 10% and 90% points. Its count includes its share of the bonds, so a formally empty shell has one too.", "Energies are from the Fermi level, and states are counted down to −12 eV, or −17 for Tl 6s and Tl 6p. A shell may have gaps between its marks, so its centre is a mean and needn't be a level. Weight in a distant band can pull a mark far out, and the centre too.", "Densities of states are of both spins, and are converged to about 5%, except beside narrow peaks and in dips. Those at the Fermi level are averaged over about 0.1 eV, so beside a steep edge they take in its tail.", "The rest of the states lies in shells that aren't named, such as most elements' outer s, or in no orbital, as between the atoms. Most metals' empty p shells aren't projected on, so their neighbours' counts and shares take in part of that weight.", "The empty d shell of Ca is projected on for the shares, and not for the counts.", "The d shell of Ca is wide enough to take in part of the neighbours' states, so its weight at the Fermi level can be too high.", "These states are calculated without spin–orbit coupling, which would split Pt 5d and Tl 6p."], "values": {"filled_shells": {"Pt 5d": {"electrons_per_atom": 9.1, "centre_eV": -3.08, "lower_mark_eV": -5.4, "upper_mark_eV": -1.1}, "Tl 6s": {"electrons_per_atom": 1.7, "centre_eV": -5.93, "lower_mark_eV": -8.4, "upper_mark_eV": -0.8}, "Tl 6p": {"electrons_per_atom": 1.8, "centre_eV": -3.93, "lower_mark_eV": -6.2, "upper_mark_eV": -1.5}}, "states_at_the_fermi_level_per_eV_per_atom": 0.29, "mean_states_per_eV_per_atom_in_ranges_from_the_fermi_level": {"−1.5 to 0 eV": 0.88, "−0.3 to 0 eV": 0.34, "0 to 0.3 eV": 0.28, "0 to 1.5 eV": 0.37}, "shares_at_the_fermi_level_percent": {"Pt 5d": 73, "Tl 6p": 7, "Ca 3d": 4, "Tl 6s": 1, "the rest": 15}, "states_at_the_fermi_level_per_eV_per_atom_of_its_element": {"Ca 3d": 0.068, "Pt 5d": 0.31, "Tl 6s": 0.021, "Tl 6p": 0.12}}, "structure": {"cell": {"a": 7.639}, "sites": [["Ca", "4a", 0, 0, 0], ["Pt", "16e", 0.6247, 0.6247, 0.6247], ["Tl", "4c", 0.25, 0.25, 0.25]], "relaxed_in": "r²SCAN", "starting_structure": "a calculated one, made by putting other elements into a structure from the Materials Project or the Crystallography Open Database and relaxing it with the learned potential PET-OMat"}, "ground_state": {"method": "r²SCAN", "program": "our DFT code", "energy_above_hull_meV_per_atom": 0, "magnetic_order": "none"}, "notes_on_the_results": {"notes": ["Within 1.5 eV of the Fermi level the density of states, per eV and atom and averaged over about 0.1 eV, is highest (2.34) at the lower end of that range. Within 1.5 eV of the Fermi level it is lowest (0.27) at +0.10 eV."]}, "run_times": {"this_property": ["Our DFT code, r²SCAN single point with density of states, 2 runs (6 atoms, 8×8×8 k-mesh, 15×15×15 k-mesh for the density of states): 40 to 41 s each on 4 vCPUs (Intel Xeon).", "Of these, the runs added for the analysis of the shells (methods run: r²SCAN) used 2.7 vCPU-minutes.", "Of these, the runs added for the analysis of the Fermi level (methods run: r²SCAN) used 2.7 vCPU-minutes.", "A calculation may also rest on runs that weren't added for it."]}}